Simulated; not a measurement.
{"formula": "MnPd4Pt4", "space_group": "I4/mmm", "property": "orbital make-up of the electronic states", "method": {"name": "r²SCAN, with Löwdin's projections of the states", "program": "our DFT code", "known_error": "In our tests on 61 crystals, our DFT code and VASP agreed within 0.05 eV on a centre and 1 point on a share nine times in ten, but another choice of orbitals often changes a share by 10 to 60% of itself, and typically moves a centre by 0.1 eV, or by 0.3 for an early metal's d and 0.7 for a metal's p."}, "notes": ["Our DFT code projects the states on free atoms' orbitals, made orthogonal by Löwdin's method, and our own script averages over energy, so counts and shares are approximate.", "A shell's centre is the mean energy of the middle 80% of its filled states, over all its element's atoms, and its marks are the means around their 10% and 90% points. Its count includes its share of the bonds, so a formally empty shell has one too.", "Energies are from the Fermi level, and states are counted down to −12 eV. A shell may have gaps between its marks, so its centre is a mean and needn't be a level. Weight in a distant band can pull a mark far out, and the centre too.", "Densities of states are of both spins, and are converged to about 5%, except beside narrow peaks and in dips. Those at the Fermi level are averaged over about 0.1 eV, so beside a steep edge they take in its tail.", "The rest of the states lies in shells that aren't named, such as most elements' outer s, or in no orbital, as between the atoms. Most metals' empty p shells aren't projected on, so their neighbours' counts and shares take in part of that weight.", "These states are calculated without spin–orbit coupling, which would split Pt 5d.", "The remaining notes are on the crystal's structure and ground state.", "r²SCAN can give a metal moments that are too large, or that the real one lacks, and can choose the wrong order."], "values": {"filled_shells": {"Mn 3d": {"electrons_per_atom": 5.5, "centre_eV": -2.71, "lower_mark_eV": -5.0, "upper_mark_eV": -0.8}, "Pd 4d": {"electrons_per_atom": 9.3, "centre_eV": -2.77, "lower_mark_eV": -5.1, "upper_mark_eV": -0.7}, "Pt 5d": {"electrons_per_atom": 9.0, "centre_eV": -3.11, "lower_mark_eV": -5.4, "upper_mark_eV": -0.5}}, "states_at_the_fermi_level_per_eV_per_atom": 0.99, "mean_states_per_eV_per_atom_in_ranges_from_the_fermi_level": {"−1.5 to 0 eV": 1.48, "−0.3 to 0 eV": 1.35, "0 to 0.3 eV": 0.79, "0 to 1.5 eV": 0.44}, "shares_at_the_fermi_level_percent": {"Pt 5d": 50, "Pd 4d": 39, "Mn 3d": 3, "the rest": 8}, "states_at_the_fermi_level_per_eV_per_atom_of_its_element": {"Mn 3d": 0.28, "Pd 4d": 0.87, "Pt 5d": 1.12}}, "structure": {"cell": {"a": 8.293, "c": 3.932}, "sites": [["Mn", "2a", 0, 0, 0], ["Pd", "8i", 0.3302, 0, 0], ["Pt", "8h", 0.3358, 0.3358, 0]], "relaxed_in": "r²SCAN", "starting_structure": "a calculated one from the Alexandria database"}, "ground_state": {"method": "r²SCAN", "program": "our DFT code", "energy_above_hull_meV_per_atom": 20, "magnetic_order": "ferromagnetic"}, "notes_on_the_results": {"notes": ["Within 1.5 eV of the Fermi level the density of states, per eV and atom and averaged over about 0.1 eV, is highest (1.65) at −0.35 eV. Within 1.5 eV of the Fermi level it is lowest (0.27) at +1.15 eV."]}, "run_times": {"this_property": ["Our DFT code, r²SCAN single point with density of states (9 atoms, 10×10×10 k-mesh, 19×19×19 k-mesh for the density of states, spin-polarised): 84 s on 16 vCPUs (AMD EPYC)."]}}